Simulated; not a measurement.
{"formula": "CaAgScS3", "space_group": "P2_1/m", "property": "point defect", "of": {"defect": "Sc on Ca's site"}, "method": {"name": "HSE06 supercell at one k-point, with the atoms held where r²SCAN left them after a search in PBEsol, and corrected for its size", "program": "VASP 6.6.1, with our DFT code for the band gap and the permittivities, and pydefect 0.10.1 for the correction"}, "notes": ["Charges from +2 to −1 were calculated, in a supercell of 48 atoms whose images lie 10.0 Å apart. There, at one mean-value k-point, away from Γ, VASP relaxed 14 defect structures with PBEsol, and then, with r²SCAN, the best at each charge that the defect held. A relaxation stops, often at its first step in the second functional, once it is predicted to gain under 4 meV more in the first or 8 meV in the second, and that gain is counted. One that runs out of steps may have up to 50 meV left. The size correction (after Kumagai and Oba) uses a static permittivity of 16 to 30 by axis.", "Only the nearest neighbours are listed, so longer bonds may be left out.", "The remaining notes are on the crystal's structure and ground state.", "r²SCAN puts Cu's and Ag's filled d levels too high, so such a compound's gap is typically 0.6 to 1.1 eV too narrow, and can close."], "caution": "Some of these results are doubtful; see the notes after them.", "values": {"host_band_gap_eV": 1.56, "stable_charges": [1, 0], "transition_levels": [{"charges": "+1/0", "above_valence_band_eV": null, "below_conduction_band_eV": null}]}, "structure": {"cell": {"a": 7.275, "b": 3.821, "c": 9.247, "beta": 106.5}, "sites": [["Ag", "2e", 0.112, 0.25, 0.0909], ["Ca", "2e", 0.26, 0.25, 0.7899], ["Sc", "2e", 0.6886, 0.25, 0.6536], ["S", "2e", 0.0659, 0.25, 0.3445], ["S", "2e", 0.567, 0.25, 0.3654], ["S", "2e", 0.6905, 0.25, 0.9583]], "relaxed_in": "r²SCAN", "starting_structure": "a calculated one from the Open Quantum Materials Database"}, "ground_state": {"method": "r²SCAN", "program": "our DFT code", "energy_above_hull_meV_per_atom": 80, "magnetic_order": "none"}, "notes_on_the_results": {"notes": ["VASP then ran HSE06 on three of the defect's structures and on the perfect cell, with the atoms held. Those are the states that were stable in r²SCAN or might become so, with any other spin that lay lowest in PBEsol but that neither of the two could hold, and the hybrid hasn't tested any other charge. The valence-band top is the perfect cell's highest level, moved by r²SCAN's step from its k-point to the true top, and the gap of 1.6 eV is HSE06's by our DFT code.", "A carrier is widely spread in the hybrid. In so small a cell its exchange with itself and the size correction then make its level too deep, so that isn't settled.", "As the Fermi level rises through the gap, the defect's charge goes from +1 to 0. (+1/0) isn't settled, and came out 1.52 eV above the valence-band top and 0.04 eV below the conduction-band bottom. No negative state was found to be stable in the gap.", "Counting from the valence-band top, the study from r²SCAN's energies, in the same gap, has (+1/0) shallow, about 0.018 eV from the conduction-band bottom by a hydrogen-like model.", "At a charge of +1, it has 5 S at 2.46 to 2.59 Å, where Ca had 7 S at 2.89 to 3.08 Å and 1 Ag at 3.26 Å (of which 1 Ag is now 4.24 Å away and 3 S are now 4.26 Å away), and lies 1.4 Å off the site. At a charge of 0, with one unpaired electron and 32% of the atoms' spin on one Sc, it has 5 S at 2.46 to 2.61 Å, where Ca had 7 S at 2.89 to 3.08 Å and 1 Ag at 3.26 Å (of which 1 Ag is now 4.25 Å away and 3 S are now 4.25 to 4.28 Å away), and lies 1.4 Å off the site.", "At a charge of 0 a carrier has a wide orbital, which in so small a cell gains up to 0.13 eV too much by exchange with itself, so it may be bound that much less.", "Where Sc has a partly filled d or f shell, its levels are less sure, since its structures and spins come from semilocal functionals, and a hybrid too can misplace such a shell. At a charge of −1 the extra electrons spread widely from each of the search's usual starting structures that settled in PBEsol, whose conduction band lies too low. So four distorted starting structures were relaxed again at a k-point where that band lies 0.39 eV higher. None gave a settled structure with those electrons localised in the gap. A DX centre isn't ruled out."], "on_the_method": {"known_error": "This sort of defect wasn't checked systematically, but donors' levels deeper than 0.1 eV were 0.3 eV from measured ones on average, and anion vacancies' 0.5 eV."}}, "run_times": {"this_property": ["Our DFT code, r²SCAN single point (12 atoms, 36 k-points): 8 s on 4 vCPUs (AMD EPYC).", "Our DFT code, HSE06 single point with band energies (12 atoms, 70 k-points, bands at 2 k-points): 2.1 min on 16 vCPUs (AMD EPYC).", "Our DFT code, r²SCAN single point with band energies (12 atoms, 80 k-points, bands at 4 k-points): 8 s on 4 vCPUs (AMD EPYC).", "Our DFT code, r²SCAN DFPT Γ-point phonons, permittivity and Born charges with their ground state (12 atoms, 96 k-points, further k-points of its own for the field's response): 1.7 min on 16 vCPUs (AMD EPYC).", "pydefect, finite-size charge corrections, 15 runs: 2 to 3 s each on 4 vCPUs (AMD EPYC), summing to 44 s.", "Its runs, timed or not, include those on the perfect crystal, and the semilocal search for the defect's structures."]}}